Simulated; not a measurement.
{"material": "amorphous Al₀.₈B₀.₂O₁.₅ on GaN", "family": "amorphous insulators on GaN and silicon carbide", "design": {"channel": "GaN", "host": "Al", "guest": "B", "share": 0.2, "nitrogen": 0}, "what": "one periodic stack of amorphous Al₀.₈B₀.₂O₁.₅ and GaN(0001), with two interfaces", "formula": "Al40Ga120B10H18N120O84", "method": "Quenched from the melt with the learned potential PET-MAD, and partly relaxed in r²SCAN with the channel's inner planes held. The barriers use this stack's line-up, HSE06 edges for the channel, and dielectric-dependent PBE0 edges for the vibrating glass. The channel is two mirrored halves, whose backs are capped with hydrogen and face each other across a gap.", "check_against_measurements": {"summary": "Barriers for holes were compared with 18 photoemission values from three groups, mostly of simple oxides on GaN. A change of insulator within one group's values was 0.63 eV off, against 1.03 eV for predicting no change, but among the metal oxides alone it was hardly better than predicting no change. Barriers for electrons failed the same check (1.6 eV off, no better than no change), and oxynitrides, the interface's own dipole and the other properties are unchecked.", "properties": {"barrier for holes": {"bar": "missed, with an error in a change of 0.63 eV, where 0.5 was allowed and predicting no change gives 1.03", "least_change_taken_as_resolved": "0.65 eV"}}, "failed": {"barrier for electrons": "an error in a change of 1.63 eV, against a bar of 0.50 and 1.60 for predicting no change"}}, "known_limit": "Against 12 measured cases on GaN and SiC, ten of this method's conduction edges were within about 0.8 eV, as often high as low. MgO's was about 3 eV too low, and that of an oxide of Al and Ti 1.5 eV too high. So a change in the barrier for electrons between insulators was no better than predicting none.", "caveats": ["By our own rule, a cell is partly crystallised if its cations' strongest Bragg peak is over half a perfect crystal's. Glassy ones have 0.15 to 0.4 of it, and some lie between.", "The hybrid's gaps of these glasses can miss those of real films by about 2 eV either way. Silica's is 9.9 eV against a measured 8.9 (Afanas'ev and Stesmans, 2000), and MgO's barriers on GaN are 2.3 eV for holes and 0.1 for electrons, against a measured 1.2 and 2.8 (Supardan and colleagues, 2019)."], "against_photoemission": "This very pair wasn't compared. In the check's Al₂O₃ on GaN, the insulator's conduction edge over the channel's valence edge is 0.13 eV above the median of 3 series of measurements (whose values span 0.8 eV), and the barrier for holes is within 0.1 eV of the median of 2 series of measurements (whose values span 0.8 eV). This design may miss by another amount.", "quench_ps": 13.8, "partly_crystallised": false, "strongest_bragg_peak_of_the_cations": 0.248, "barriers_ev": {"electrons": 3.384, "holes": 1.144}, "r2scan_gap_at_one_k_point_ev": 1.527, "largest_force_left_ev_angstrom": 0.164, "structure_from_learned_potential": {"lattice_angstrom": [[9.567, 5.524, 0.0], [-9.567, 5.524, 0.0], [0.0, 0.0, 47.142]], "sites_fractional": [["Ga", 0.0021, 0.5059, 0.5967], ["Ga", 0.1775, 0.8356, 0.593], ["Ga", 0.005, 0.0001, 0.5949], ["Ga", 0.1694, 0.3333, 0.5892], ["Ga", 0.3372, 0.6668, 0.5939], ["Ga", 0.3326, 0.1769, 0.5978], ["Ga", 0.5069, 0.5026, 0.5935], ["Ga", 0.671, 0.8326, 0.5944], ["Ga", 0.5041, 0.0019, 0.5954], ["Ga", 0.6703, 0.331, 0.5933], ["Ga", 0.8452, 0.669, 0.5957], ["Ga", 0.8314, 0.1621, 0.5962], ["N", 0.1711, 0.666, 0.5807], ["N", 0.3401, 0.0113, 0.5827], ["N", 0.1664, 0.1669, 0.5801], ["N", 0.3358, 0.4998, 0.5806], ["N", 0.5035, 0.8341, 0.5807], ["N", 0.5026, 0.3334, 0.5817], ["N", 0.6773, 0.6687, 0.5816], ["N", 0.8386, 0.9998, 0.5816], ["N", 0.6695, 0.1632, 0.5806], ["N", 0.8365, 0.5015, 0.581], ["N", 0.0077, 0.8347, 0.581], ["N", 0.0002, 0.3343, 0.5838], ["Ga", 0.167, 0.6663, 0.5398], ["Ga", 0.335, 0.0025, 0.5407], ["Ga", 0.1668, 0.1651, 0.5391], ["Ga", 0.3346, 0.5014, 0.539], ["Ga", 0.5007, 0.834, 0.5399], ["Ga", 0.4999, 0.3325, 0.5403], ["Ga", 0.669, 0.6675, 0.5401], ["Ga", 0.8341, 0.9999, 0.5403], ["Ga", 0.6666, 0.1655, 0.5398], ["Ga", 0.8339, 0.501, 0.5401], ["Ga", 0.0004, 0.833, 0.5399], ["Ga", 0.9982, 0.3335, 0.5403], ["N", 0.0, 0.5, 0.5265], ["N", 0.1667, 0.8333, 0.5265], ["N", 0.0, 0.0, 0.5265], ["N", 0.1667, 0.3333, 0.5265], ["N", 0.3333, 0.6667, 0.5265], ["N", 0.3333, 0.1667, 0.5265], ["N", 0.5, 0.5, 0.5265], ["N", 0.6667, 0.8333, 0.5265], ["N", 0.5, 0.0, 0.5265], ["N", 0.6667, 0.3333, 0.5265], ["N", 0.8333, 0.6667, 0.5265], ["N", 0.8333, 0.1667, 0.5265], ["Ga", 0.0, 0.5, 0.485], ["Ga", 0.1667, 0.8333, 0.485], ["Ga", 0.0, 0.0, 0.485], ["Ga", 0.1667, 0.3333, 0.485], ["Ga", 0.3333, 0.6667, 0.485], ["Ga", 0.3333, 0.1667, 0.485], ["Ga", 0.5, 0.5, 0.485], ["Ga", 0.6667, 0.8333, 0.485], ["Ga", 0.5, 0.0, 0.485], ["Ga", 0.6667, 0.3333, 0.485], ["Ga", 0.8333, 0.6667, 0.485], ["Ga", 0.8333, 0.1667, 0.485], ["N", 0.1667, 0.6667, 0.4714], ["N", 0.3333, 1.0, 0.4714], ["N", 0.1667, 0.1667, 0.4714], ["N", 0.3333, 0.5, 0.4714], ["N", 0.5, 0.8333, 0.4714], ["N", 0.5, 0.3333, 0.4714], ["N", 0.6667, 0.6667, 0.4714], ["N", 0.8333, 1.0, 0.4714], ["N", 0.6667, 0.1667, 0.4714], ["N", 0.8333, 0.5, 0.4714], ["N", 0.0, 0.8333, 0.4714], ["N", 1.0, 0.3333, 0.4714], ["Ga", 0.1667, 0.6667, 0.4299], ["Ga", 0.3333, 1.0, 0.4299], ["Ga", 0.1667, 0.1667, 0.4299], ["Ga", 0.3333, 0.5, 0.4299], ["Ga", 0.5, 0.8333, 0.4299], ["Ga", 0.5, 0.3333, 0.4299], ["Ga", 0.6667, 0.6667, 0.4299], ["Ga", 0.8333, 1.0, 0.4299], ["Ga", 0.6667, 0.1667, 0.4299], ["Ga", 0.8333, 0.5, 0.4299], ["Ga", 0.0, 0.8333, 0.4299], ["Ga", 1.0, 0.3333, 0.4299], ["N", 0.0, 0.5, 0.4163], ["N", 0.1667, 0.8333, 0.4163], ["N", 0.0, 0.0, 0.4163], ["N", 0.1667, 0.3333, 0.4163], ["N", 0.3333, 0.6667, 0.4163], ["N", 0.3333, 0.1667, 0.4163], ["N", 0.5, 0.5, 0.4163], ["N", 0.6667, 0.8333, 0.4163], ["N", 0.5, 0.0, 0.4163], ["N", 0.6667, 0.3333, 0.4163], ["N", 0.8333, 0.6667, 0.4163], ["N", 0.8333, 0.1667, 0.4163], ["Ga", 0.0, 0.5, 0.3748], ["Ga", 0.1667, 0.8333, 0.3748], ["Ga", 0.0, 0.0, 0.3748], ["Ga", 0.1667, 0.3333, 0.3748], ["Ga", 0.3333, 0.6667, 0.3748], ["Ga", 0.3333, 0.1667, 0.3748], ["Ga", 0.5, 0.5, 0.3748], ["Ga", 0.6667, 0.8333, 0.3748], ["Ga", 0.5, 0.0, 0.3748], ["Ga", 0.6667, 0.3333, 0.3748], ["Ga", 0.8333, 0.6667, 0.3748], ["Ga", 0.8333, 0.1667, 0.3748], ["N", 0.1667, 0.6667, 0.3612], ["N", 0.3333, 1.0, 0.3612], ["N", 0.1667, 0.1667, 0.3612], ["N", 0.3333, 0.5, 0.3612], ["N", 0.5, 0.8333, 0.3612], ["N", 0.5, 0.3333, 0.3612], ["N", 0.6667, 0.6667, 0.3612], ["N", 0.8333, 1.0, 0.3612], ["N", 0.6667, 0.1667, 0.3612], ["N", 0.8333, 0.5, 0.3612], ["N", 0.0, 0.8333, 0.3612], ["N", 1.0, 0.3333, 0.3612], ["H", 0.3333, 1.0, 0.3396], ["H", 0.1667, 0.1667, 0.3396], ["H", 0.3333, 0.5, 0.3396], ["H", 0.5, 0.8333, 0.3396], ["H", 0.6667, 0.6667, 0.3396], ["H", 0.6667, 0.1667, 0.3396], ["H", 0.8333, 0.5, 0.3396], ["H", 0.0, 0.8333, 0.3396], ["H", 1.0, 0.3333, 0.3396], ["Ga", 0.0039, 0.5022, 0.9985], ["Ga", 0.1664, 0.8321, 0.0008], ["Ga", 0.0079, 0.0061, 0.0003], ["Ga", 0.1676, 0.3347, 0.9978], ["Ga", 0.3342, 0.6708, 0.0006], ["Ga", 0.3335, 0.1705, 0.0015], ["Ga", 0.5101, 0.501, 0.0008], ["Ga", 0.6687, 0.8404, 0.9995], ["Ga", 0.5013, 0.0061, 0.0043], ["Ga", 0.6659, 0.3397, 0.001], ["Ga", 0.8379, 0.6726, 0.0], ["Ga", 0.8354, 0.1726, 0.9997], ["N", 0.1689, 0.6686, 0.0147], ["N", 0.3313, 0.0011, 0.0135], ["N", 0.169, 0.1707, 0.0147], ["N", 0.3398, 0.504, 0.0113], ["N", 0.5031, 0.8377, 0.014], ["N", 0.4983, 0.3307, 0.0161], ["N", 0.6708, 0.6754, 0.013], ["N", 0.8375, 0.0045, 0.012], ["N", 0.6689, 0.1725, 0.0153], ["N", 0.8357, 0.5036, 0.0126], ["N", 0.0025, 0.8369, 0.0142], ["N", 0.0021, 0.3356, 0.0131], ["Ga", 0.1665, 0.6665, 0.0554], ["Ga", 0.3321, 0.0001, 0.0555], ["Ga", 0.1669, 0.1675, 0.0553], ["Ga", 0.3337, 0.4996, 0.0541], ["Ga", 0.5005, 0.8331, 0.0555], ["Ga", 0.4998, 0.3326, 0.0563], ["Ga", 0.6675, 0.668, 0.0549], ["Ga", 0.8343, 0.0009, 0.0545], ["Ga", 0.668, 0.1683, 0.0559], ["Ga", 0.8342, 0.5004, 0.0546], ["Ga", 0.0003, 0.8339, 0.0552], ["Ga", 0.0007, 0.3339, 0.0544], ["N", 0.0, 0.5, 0.0687], ["N", 0.1667, 0.8333, 0.0687], ["N", 0.0, 0.0, 0.0687], ["N", 0.1667, 0.3333, 0.0687], ["N", 0.3333, 0.6667, 0.0687], ["N", 0.3333, 0.1667, 0.0687], ["N", 0.5, 0.5, 0.0687], ["N", 0.6667, 0.8333, 0.0687], ["N", 0.5, 0.0, 0.0687], ["N", 0.6667, 0.3333, 0.0687], ["N", 0.8333, 0.6667, 0.0687], ["N", 0.8333, 0.1667, 0.0687], ["Ga", 0.0, 0.5, 0.1102], ["Ga", 0.1667, 0.8333, 0.1102], ["Ga", 0.0, 0.0, 0.1102], ["Ga", 0.1667, 0.3333, 0.1102], ["Ga", 0.3333, 0.6667, 0.1102], ["Ga", 0.3333, 0.1667, 0.1102], ["Ga", 0.5, 0.5, 0.1102], ["Ga", 0.6667, 0.8333, 0.1102], ["Ga", 0.5, 0.0, 0.1102], ["Ga", 0.6667, 0.3333, 0.1102], ["Ga", 0.8333, 0.6667, 0.1102], ["Ga", 0.8333, 0.1667, 0.1102], ["N", 0.1667, 0.6667, 0.1238], ["N", 0.3333, 1.0, 0.1238], ["N", 0.1667, 0.1667, 0.1238], ["N", 0.3333, 0.5, 0.1238], ["N", 0.5, 0.8333, 0.1238], ["N", 0.5, 0.3333, 0.1238], ["N", 0.6667, 0.6667, 0.1238], ["N", 0.8333, 1.0, 0.1238], ["N", 0.6667, 0.1667, 0.1238], ["N", 0.8333, 0.5, 0.1238], ["N", 0.0, 0.8333, 0.1238], ["N", 1.0, 0.3333, 0.1238], ["Ga", 0.1667, 0.6667, 0.1653], ["Ga", 0.3333, 1.0, 0.1653], ["Ga", 0.1667, 0.1667, 0.1653], ["Ga", 0.3333, 0.5, 0.1653], ["Ga", 0.5, 0.8333, 0.1653], ["Ga", 0.5, 0.3333, 0.1653], ["Ga", 0.6667, 0.6667, 0.1653], ["Ga", 0.8333, 1.0, 0.1653], ["Ga", 0.6667, 0.1667, 0.1653], ["Ga", 0.8333, 0.5, 0.1653], ["Ga", 0.0, 0.8333, 0.1653], ["Ga", 1.0, 0.3333, 0.1653], ["N", 0.0, 0.5, 0.1789], ["N", 0.1667, 0.8333, 0.1789], ["N", 0.0, 0.0, 0.1789], ["N", 0.1667, 0.3333, 0.1789], ["N", 0.3333, 0.6667, 0.1789], ["N", 0.3333, 0.1667, 0.1789], ["N", 0.5, 0.5, 0.1789], ["N", 0.6667, 0.8333, 0.1789], ["N", 0.5, 0.0, 0.1789], ["N", 0.6667, 0.3333, 0.1789], ["N", 0.8333, 0.6667, 0.1789], ["N", 0.8333, 0.1667, 0.1789], ["Ga", 0.0, 0.5, 0.2204], ["Ga", 0.1667, 0.8333, 0.2204], ["Ga", 0.0, 0.0, 0.2204], ["Ga", 0.1667, 0.3333, 0.2204], ["Ga", 0.3333, 0.6667, 0.2204], ["Ga", 0.3333, 0.1667, 0.2204], ["Ga", 0.5, 0.5, 0.2204], ["Ga", 0.6667, 0.8333, 0.2204], ["Ga", 0.5, 0.0, 0.2204], ["Ga", 0.6667, 0.3333, 0.2204], ["Ga", 0.8333, 0.6667, 0.2204], ["Ga", 0.8333, 0.1667, 0.2204], ["N", 0.1667, 0.6667, 0.2339], ["N", 0.3333, 1.0, 0.2339], ["N", 0.1667, 0.1667, 0.2339], ["N", 0.3333, 0.5, 0.2339], ["N", 0.5, 0.8333, 0.2339], ["N", 0.5, 0.3333, 0.2339], ["N", 0.6667, 0.6667, 0.2339], ["N", 0.8333, 1.0, 0.2339], ["N", 0.6667, 0.1667, 0.2339], ["N", 0.8333, 0.5, 0.2339], ["N", 0.0, 0.8333, 0.2339], ["N", 1.0, 0.3333, 0.2339], ["H", 0.3333, 1.0, 0.2556], ["H", 0.1667, 0.1667, 0.2556], ["H", 0.3333, 0.5, 0.2556], ["H", 0.5, 0.8333, 0.2556], ["H", 0.6667, 0.6667, 0.2556], ["H", 0.6667, 0.1667, 0.2556], ["H", 0.8333, 0.5, 0.2556], ["H", 0.0, 0.8333, 0.2556], ["H", 1.0, 0.3333, 0.2556], ["O", 0.8907, 0.6794, 0.7713], ["O", 0.6503, 0.8774, 0.9589], ["O", 0.0224, 0.6684, 0.6782], ["O", 0.9777, 0.9844, 0.7514], ["O", 0.7335, 0.0753, 0.6839], ["O", 0.2964, 0.8068, 0.6855], ["O", 0.7799, 0.1645, 0.9623], ["Al", 0.1619, 0.8365, 0.6987], ["Al", 0.1828, 0.1751, 0.9453], ["O", 0.1509, 0.4706, 0.8203], ["Al", 0.4871, 0.8645, 0.9476], ["O", 0.5244, 0.0258, 0.9627], ["Al", 0.5108, 0.3127, 0.9475], ["O", 0.1836, 0.0628, 0.8479], ["O", 0.0134, 0.4831, 0.7292], ["O", 0.1365, 0.9559, 0.6773], ["Al", 0.0464, 0.2964, 0.8143], ["O", 0.6133, 0.8391, 0.8481], ["O", 0.4785, 0.858, 0.9111], ["Al", 0.3549, 0.0778, 0.8525], ["Al", 0.9278, 0.3336, 0.752], ["Al", 0.087, 0.1699, 0.7581], ["Al", 0.5017, 0.6679, 0.6503], ["Al", 0.4478, 0.5687, 0.7509], ["O", 0.6567, 0.8226, 0.6332], ["B", 0.3752, 0.5296, 0.7029], ["O", 0.7773, 0.6467, 0.9078], ["B", 0.4101, 0.9795, 0.7403], ["O", 0.7139, 0.6543, 0.8144], ["O", 0.3731, 0.4322, 0.7248], ["O", 0.7018, 0.3156, 0.63], ["O", 0.2221, 0.1521, 0.7421], ["O", 0.8154, 0.4837, 0.6655], ["O", 0.2042, 0.8405, 0.6325], ["Al", 0.0729, 0.9746, 0.8181], ["Al", 0.7413, 0.8056, 0.833], ["Al", 0.6219, 0.5283, 0.8876], ["Al", 0.1403, 0.9646, 0.7478], ["Al", 0.2655, 0.6113, 0.8004], ["O", 0.047, 0.801, 0.7277], ["O", 0.5216, 0.6058, 0.8824], ["O", 0.8558, 0.7057, 0.9607], ["B", 0.6896, 0.382, 0.653], ["O", 0.4599, 0.5405, 0.6787], ["O", 0.7542, 0.2435, 0.7367], ["Al", 0.6727, 0.3547, 0.7405], ["Al", 0.8528, 0.8259, 0.8944], ["O", 0.1476, 0.8155, 0.9612], ["Al", 0.4345, 0.8007, 0.7039], ["O", 0.6001, 0.4661, 0.9702], ["O", 0.1622, 0.3043, 0.9607], ["O", 0.1588, 0.9462, 0.7861], ["O", 0.9438, 0.355, 0.6845], ["Al", 0.3622, 0.2678, 0.7197], ["Al", 0.7991, 0.3702, 0.8051], ["Al", 0.8967, 0.1971, 0.6667], ["O", 0.3372, 0.7237, 0.9625], ["O", 0.2885, 0.9587, 0.728], ["O", 0.0191, 0.8769, 0.9099], ["O", 0.6867, 0.2824, 0.8322], ["B", 0.6213, 0.3272, 0.8498], ["O", 0.636, 0.2679, 0.961], ["O", 0.7136, 0.8511, 0.9107], ["O", 0.7791, 0.9986, 0.7384], ["Al", 0.0184, 0.8456, 0.9463], ["O", 0.795, 0.5153, 0.7219], ["Al", 0.3183, 0.8309, 0.891], ["O", 0.9718, 0.1943, 0.8453], ["O", 0.7972, 0.7983, 0.7252], ["O", 0.6017, 0.5757, 0.7594], ["Al", 0.6491, 0.968, 0.6518], ["O", 0.0115, 0.5372, 0.6343], ["Al", 0.4292, 0.3779, 0.6587], ["O", 0.9538, 0.008, 0.8764], ["O", 0.5916, 0.6594, 0.9435], ["Al", 0.1387, 0.0249, 0.8869], ["Al", 0.9163, 0.4979, 0.6983], ["Al", 0.3426, 0.8194, 0.6488], ["O", 0.3522, 0.6759, 0.6331], ["O", 0.7986, 0.7441, 0.8614], ["O", 0.7058, 0.4031, 0.7775], ["O", 0.2915, 0.9729, 0.8841], ["O", 0.0343, 0.5239, 0.9613], ["O", 0.5076, 0.2601, 0.729], ["Al", 0.0186, 0.6997, 0.7973], ["Al", 0.3074, 0.9113, 0.7951], ["O", 0.6922, 0.4723, 0.8585], ["B", 0.8458, 0.9238, 0.7375], ["O", 0.9114, 0.6918, 0.6347], ["O", 0.8058, 0.1193, 0.6343], ["O", 0.4252, 0.7539, 0.8137], ["O", 0.5768, 0.4154, 0.918], ["Al", 0.059, 0.8521, 0.6469], ["O", 0.1871, 0.705, 0.9107], ["O", 0.3023, 0.2344, 0.633], ["O", 0.3195, 0.5544, 0.7723], ["O", 0.5221, 0.8171, 0.6726], ["O", 0.2103, 0.161, 0.9104], ["O", 0.0506, 0.0074, 0.9617], ["O", 0.0479, 0.9938, 0.6323], ["O", 0.5716, 0.3571, 0.6648], ["O", 0.4461, 0.6691, 0.7208], ["Al", 0.1631, 0.129, 0.662], ["O", 0.3755, 0.9839, 0.8267], ["O", 0.3947, 0.7727, 0.8641], ["O", 0.8983, 0.5436, 0.8174], ["O", 0.0936, 0.1904, 0.7943], ["O", 0.2437, 0.5049, 0.6943], ["O", 0.9107, 0.3154, 0.7894], ["O", 0.3468, 0.1985, 0.9618], ["Al", 0.8325, 0.6322, 0.8394], ["B", 0.9421, 0.5888, 0.6505], ["Al", 0.8664, 0.6926, 0.7341], ["Al", 0.1654, 0.6712, 0.9459], ["Al", 0.6985, 0.0747, 0.7207], ["B", 0.4709, 0.7923, 0.8396], ["O", 0.5092, 0.9655, 0.7225], ["O", 0.4972, 0.521, 0.6311], ["Al", 0.0868, 0.3918, 0.7079], ["B", 0.9429, 0.0654, 0.851], ["O", 0.9018, 0.9674, 0.8266], ["O", 0.0374, 0.2719, 0.7378], ["B", 0.6551, 0.1532, 0.9604], ["O", 0.0001, 0.7909, 0.8265], ["O", 0.1874, 0.7233, 0.7922], ["O", 0.3088, 0.2468, 0.6842], ["O", 0.0456, 0.1872, 0.671], ["Al", 0.6974, 0.5821, 0.9406], ["Al", 0.5416, 0.7691, 0.8862], ["O", 0.5, 0.9719, 0.6347], ["Al", 0.7132, 0.5711, 0.7828], ["O", 0.4294, 0.9855, 0.768], ["O", 0.4907, 0.2469, 0.8597], ["B", 0.6591, 0.7941, 0.9372]]}, "structure_after_r2scan": {"lattice_angstrom": [[9.567, 5.524, 0.0], [-9.567, 5.524, 0.0], [0.0, 0.0, 47.142]], "sites_fractional": [["Ga", 0.9993, 0.5029, 0.5969], ["Ga", 0.1741, 0.8334, 0.5933], ["Ga", 0.0025, 0.9971, 0.5945], ["Ga", 0.1685, 0.3306, 0.5902], ["Ga", 0.3335, 0.6644, 0.5938], ["Ga", 0.3297, 0.1756, 0.5978], ["Ga", 0.504, 0.5004, 0.5941], ["Ga", 0.667, 0.8301, 0.5952], ["Ga", 0.5003, 0.9998, 0.5959], ["Ga", 0.6665, 0.3288, 0.5932], ["Ga", 0.841, 0.6654, 0.5957], ["Ga", 0.8279, 0.159, 0.5968], ["N", 0.1675, 0.6637, 0.5807], ["N", 0.3369, 0.0091, 0.5828], ["N", 0.1638, 0.1642, 0.5799], ["N", 0.3338, 0.498, 0.5807], ["N", 0.5007, 0.8325, 0.5808], ["N", 0.4991, 0.3322, 0.5815], ["N", 0.674, 0.667, 0.5819], ["N", 0.8352, 0.9971, 0.5821], ["N", 0.6668, 0.1613, 0.5809], ["N", 0.8334, 0.4982, 0.5811], ["N", 0.0043, 0.8311, 0.5809], ["N", 0.9982, 0.3313, 0.5842], ["Ga", 0.1665, 0.666, 0.5399], ["Ga", 0.3347, 0.0024, 0.5409], ["Ga", 0.1666, 0.1651, 0.5391], ["Ga", 0.3342, 0.5008, 0.5393], ["Ga", 0.5005, 0.8339, 0.5401], ["Ga", 0.4993, 0.3326, 0.5404], ["Ga", 0.6687, 0.6674, 0.5404], ["Ga", 0.8335, 0.9995, 0.5406], ["Ga", 0.6663, 0.1652, 0.5401], ["Ga", 0.8335, 0.5005, 0.5402], ["Ga", 0.0001, 0.8326, 0.54], ["Ga", 0.9981, 0.3331, 0.5407], ["N", 0.0, 0.5, 0.5265], ["N", 0.1667, 0.8333, 0.5265], ["N", 0.0, 0.0, 0.5265], ["N", 0.1667, 0.3333, 0.5265], ["N", 0.3333, 0.6667, 0.5265], ["N", 0.3333, 0.1667, 0.5265], ["N", 0.5, 0.5, 0.5265], ["N", 0.6667, 0.8333, 0.5265], ["N", 0.5, 0.0, 0.5265], ["N", 0.6667, 0.3333, 0.5265], ["N", 0.8333, 0.6667, 0.5265], ["N", 0.8333, 0.1667, 0.5265], ["Ga", 0.0, 0.5, 0.485], ["Ga", 0.1667, 0.8333, 0.485], ["Ga", 0.0, 0.0, 0.485], ["Ga", 0.1667, 0.3333, 0.485], ["Ga", 0.3333, 0.6667, 0.485], ["Ga", 0.3333, 0.1667, 0.485], ["Ga", 0.5, 0.5, 0.485], ["Ga", 0.6667, 0.8333, 0.485], ["Ga", 0.5, 0.0, 0.485], ["Ga", 0.6667, 0.3333, 0.485], ["Ga", 0.8333, 0.6667, 0.485], ["Ga", 0.8333, 0.1667, 0.485], ["N", 0.1667, 0.6667, 0.4714], ["N", 0.3333, 1.0, 0.4714], ["N", 0.1667, 0.1667, 0.4714], ["N", 0.3333, 0.5, 0.4714], ["N", 0.5, 0.8333, 0.4714], ["N", 0.5, 0.3333, 0.4714], ["N", 0.6667, 0.6667, 0.4714], ["N", 0.8333, 1.0, 0.4714], ["N", 0.6667, 0.1667, 0.4714], ["N", 0.8333, 0.5, 0.4714], ["N", 0.0, 0.8333, 0.4714], ["N", 1.0, 0.3333, 0.4714], ["Ga", 0.1667, 0.6667, 0.4299], ["Ga", 0.3333, 1.0, 0.4299], ["Ga", 0.1667, 0.1667, 0.4299], ["Ga", 0.3333, 0.5, 0.4299], ["Ga", 0.5, 0.8333, 0.4299], ["Ga", 0.5, 0.3333, 0.4299], ["Ga", 0.6667, 0.6667, 0.4299], ["Ga", 0.8333, 1.0, 0.4299], ["Ga", 0.6667, 0.1667, 0.4299], ["Ga", 0.8333, 0.5, 0.4299], ["Ga", 0.0, 0.8333, 0.4299], ["Ga", 1.0, 0.3333, 0.4299], ["N", 0.0, 0.5, 0.4163], ["N", 0.1667, 0.8333, 0.4163], ["N", 0.0, 0.0, 0.4163], ["N", 0.1667, 0.3333, 0.4163], ["N", 0.3333, 0.6667, 0.4163], ["N", 0.3333, 0.1667, 0.4163], ["N", 0.5, 0.5, 0.4163], ["N", 0.6667, 0.8333, 0.4163], ["N", 0.5, 0.0, 0.4163], ["N", 0.6667, 0.3333, 0.4163], ["N", 0.8333, 0.6667, 0.4163], ["N", 0.8333, 0.1667, 0.4163], ["Ga", 0.0, 0.5, 0.3748], ["Ga", 0.1667, 0.8333, 0.3748], ["Ga", 0.0, 0.0, 0.3748], ["Ga", 0.1667, 0.3333, 0.3748], ["Ga", 0.3333, 0.6667, 0.3748], ["Ga", 0.3333, 0.1667, 0.3748], ["Ga", 0.5, 0.5, 0.3748], ["Ga", 0.6667, 0.8333, 0.3748], ["Ga", 0.5, 0.0, 0.3748], ["Ga", 0.6667, 0.3333, 0.3748], ["Ga", 0.8333, 0.6667, 0.3748], ["Ga", 0.8333, 0.1667, 0.3748], ["N", 0.1667, 0.6667, 0.3612], ["N", 0.3333, 1.0, 0.3612], ["N", 0.1667, 0.1667, 0.3612], ["N", 0.3333, 0.5, 0.3612], ["N", 0.5, 0.8333, 0.3612], ["N", 0.5, 0.3333, 0.3612], ["N", 0.6667, 0.6667, 0.3612], ["N", 0.8333, 1.0, 0.3612], ["N", 0.6667, 0.1667, 0.3612], ["N", 0.8333, 0.5, 0.3612], ["N", 0.0, 0.8333, 0.3612], ["N", 1.0, 0.3333, 0.3612], ["H", 0.3333, 1.0, 0.3396], ["H", 0.1667, 0.1667, 0.3396], ["H", 0.3333, 0.5, 0.3396], ["H", 0.5, 0.8333, 0.3396], ["H", 0.6667, 0.6667, 0.3396], ["H", 0.6667, 0.1667, 0.3396], ["H", 0.8333, 0.5, 0.3396], ["H", 0.0, 0.8333, 0.3396], ["H", 1.0, 0.3333, 0.3396], ["Ga", 0.0005, 0.5001, 0.9989], ["Ga", 0.163, 0.8301, 0.0006], ["Ga", 0.0045, 0.0039, 0.0003], ["Ga", 0.1642, 0.3326, 0.9978], ["Ga", 0.3309, 0.6693, 0.0005], ["Ga", 0.3299, 0.1688, 0.0016], ["Ga", 0.5076, 0.4996, 0.0007], ["Ga", 0.6641, 0.8382, 0.9992], ["Ga", 0.4985, 0.0047, 0.0041], ["Ga", 0.6626, 0.3394, 0.0006], ["Ga", 0.8349, 0.6711, 1.0], ["Ga", 0.8325, 0.1708, 0.9996], ["N", 0.1663, 0.6674, 0.0148], ["N", 0.3286, 0.9995, 0.0134], ["N", 0.1658, 0.1685, 0.0148], ["N", 0.3372, 0.5027, 0.0112], ["N", 0.4998, 0.8364, 0.014], ["N", 0.495, 0.3289, 0.0162], ["N", 0.668, 0.674, 0.013], ["N", 0.8339, 0.0021, 0.0119], ["N", 0.6661, 0.1717, 0.0151], ["N", 0.8326, 0.5024, 0.0127], ["N", 0.9998, 0.8353, 0.0143], ["N", 0.9993, 0.3335, 0.0132], ["Ga", 0.1662, 0.6665, 0.0554], ["Ga", 0.3317, 0.9999, 0.0553], ["Ga", 0.1665, 0.1673, 0.0553], ["Ga", 0.3334, 0.4995, 0.054], ["Ga", 0.5, 0.833, 0.0555], ["Ga", 0.4996, 0.3323, 0.0563], ["Ga", 0.6672, 0.668, 0.0548], ["Ga", 0.8337, 0.0005, 0.0543], ["Ga", 0.6676, 0.1683, 0.0557], ["Ga", 0.8337, 0.5002, 0.0545], ["Ga", 1.0, 0.8337, 0.0552], ["Ga", 0.0002, 0.3335, 0.0544], ["N", 0.0, 0.5, 0.0687], ["N", 0.1667, 0.8333, 0.0687], ["N", 0.0, 0.0, 0.0687], ["N", 0.1667, 0.3333, 0.0687], ["N", 0.3333, 0.6667, 0.0687], ["N", 0.3333, 0.1667, 0.0687], ["N", 0.5, 0.5, 0.0687], ["N", 0.6667, 0.8333, 0.0687], ["N", 0.5, 0.0, 0.0687], ["N", 0.6667, 0.3333, 0.0687], ["N", 0.8333, 0.6667, 0.0687], ["N", 0.8333, 0.1667, 0.0687], ["Ga", 0.0, 0.5, 0.1102], ["Ga", 0.1667, 0.8333, 0.1102], ["Ga", 0.0, 0.0, 0.1102], ["Ga", 0.1667, 0.3333, 0.1102], ["Ga", 0.3333, 0.6667, 0.1102], ["Ga", 0.3333, 0.1667, 0.1102], ["Ga", 0.5, 0.5, 0.1102], ["Ga", 0.6667, 0.8333, 0.1102], ["Ga", 0.5, 0.0, 0.1102], ["Ga", 0.6667, 0.3333, 0.1102], ["Ga", 0.8333, 0.6667, 0.1102], ["Ga", 0.8333, 0.1667, 0.1102], ["N", 0.1667, 0.6667, 0.1238], ["N", 0.3333, 1.0, 0.1238], ["N", 0.1667, 0.1667, 0.1238], ["N", 0.3333, 0.5, 0.1238], ["N", 0.5, 0.8333, 0.1238], ["N", 0.5, 0.3333, 0.1238], ["N", 0.6667, 0.6667, 0.1238], ["N", 0.8333, 1.0, 0.1238], ["N", 0.6667, 0.1667, 0.1238], ["N", 0.8333, 0.5, 0.1238], ["N", 0.0, 0.8333, 0.1238], ["N", 1.0, 0.3333, 0.1238], ["Ga", 0.1667, 0.6667, 0.1653], ["Ga", 0.3333, 1.0, 0.1653], ["Ga", 0.1667, 0.1667, 0.1653], ["Ga", 0.3333, 0.5, 0.1653], ["Ga", 0.5, 0.8333, 0.1653], ["Ga", 0.5, 0.3333, 0.1653], ["Ga", 0.6667, 0.6667, 0.1653], ["Ga", 0.8333, 1.0, 0.1653], ["Ga", 0.6667, 0.1667, 0.1653], ["Ga", 0.8333, 0.5, 0.1653], ["Ga", 0.0, 0.8333, 0.1653], ["Ga", 1.0, 0.3333, 0.1653], ["N", 0.0, 0.5, 0.1789], ["N", 0.1667, 0.8333, 0.1789], ["N", 0.0, 0.0, 0.1789], ["N", 0.1667, 0.3333, 0.1789], ["N", 0.3333, 0.6667, 0.1789], ["N", 0.3333, 0.1667, 0.1789], ["N", 0.5, 0.5, 0.1789], ["N", 0.6667, 0.8333, 0.1789], ["N", 0.5, 0.0, 0.1789], ["N", 0.6667, 0.3333, 0.1789], ["N", 0.8333, 0.6667, 0.1789], ["N", 0.8333, 0.1667, 0.1789], ["Ga", 0.0, 0.5, 0.2204], ["Ga", 0.1667, 0.8333, 0.2204], ["Ga", 0.0, 0.0, 0.2204], ["Ga", 0.1667, 0.3333, 0.2204], ["Ga", 0.3333, 0.6667, 0.2204], ["Ga", 0.3333, 0.1667, 0.2204], ["Ga", 0.5, 0.5, 0.2204], ["Ga", 0.6667, 0.8333, 0.2204], ["Ga", 0.5, 0.0, 0.2204], ["Ga", 0.6667, 0.3333, 0.2204], ["Ga", 0.8333, 0.6667, 0.2204], ["Ga", 0.8333, 0.1667, 0.2204], ["N", 0.1667, 0.6667, 0.2339], ["N", 0.3333, 1.0, 0.2339], ["N", 0.1667, 0.1667, 0.2339], ["N", 0.3333, 0.5, 0.2339], ["N", 0.5, 0.8333, 0.2339], ["N", 0.5, 0.3333, 0.2339], ["N", 0.6667, 0.6667, 0.2339], ["N", 0.8333, 1.0, 0.2339], ["N", 0.6667, 0.1667, 0.2339], ["N", 0.8333, 0.5, 0.2339], ["N", 0.0, 0.8333, 0.2339], ["N", 1.0, 0.3333, 0.2339], ["H", 0.3333, 1.0, 0.2556], ["H", 0.1667, 0.1667, 0.2556], ["H", 0.3333, 0.5, 0.2556], ["H", 0.5, 0.8333, 0.2556], ["H", 0.6667, 0.6667, 0.2556], ["H", 0.6667, 0.1667, 0.2556], ["H", 0.8333, 0.5, 0.2556], ["H", 0.0, 0.8333, 0.2556], ["H", 1.0, 0.3333, 0.2556], ["O", 0.8643, 0.6635, 0.7713], ["O", 0.6375, 0.87, 0.9589], ["O", 0.0052, 0.6539, 0.6787], ["O", 0.9513, 0.9699, 0.7519], ["O", 0.7171, 0.0639, 0.6846], ["O", 0.2775, 0.7954, 0.6858], ["O", 0.7747, 0.1578, 0.9624], ["Al", 0.1409, 0.822, 0.6993], ["Al", 0.1763, 0.1713, 0.945], ["O", 0.1242, 0.4563, 0.8204], ["Al", 0.4773, 0.8619, 0.9471], ["O", 0.5187, 0.0232, 0.9625], ["Al", 0.5054, 0.3063, 0.9476], ["O", 0.1608, 0.0487, 0.8479], ["O", 0.9874, 0.4719, 0.7309], ["O", 0.1207, 0.9437, 0.6774], ["Al", 0.0198, 0.2824, 0.8145], ["O", 0.5895, 0.8227, 0.8481], ["O", 0.4632, 0.8513, 0.9106], ["Al", 0.3328, 0.065, 0.8524], ["Al", 0.9006, 0.3189, 0.7529], ["Al", 0.0609, 0.1556, 0.7583], ["Al", 0.4888, 0.6596, 0.6506], ["Al", 0.4206, 0.5536, 0.7512], ["O", 0.6448, 0.8167, 0.634], ["B", 0.3513, 0.5177, 0.703], ["O", 0.7629, 0.6377, 0.9077], ["B", 0.3867, 0.9654, 0.7407], ["O", 0.6903, 0.6404, 0.8147], ["O", 0.3492, 0.4185, 0.7247], ["O", 0.6682, 0.3052, 0.6305], ["O", 0.1948, 0.1376, 0.7418], ["O", 0.7985, 0.4722, 0.6654], ["O", 0.1949, 0.8313, 0.6326], ["Al", 0.0493, 0.9581, 0.8184], ["Al", 0.7191, 0.7921, 0.833], ["Al", 0.6035, 0.5203, 0.8881], ["Al", 0.1141, 0.9502, 0.7478], ["Al", 0.238, 0.5952, 0.8002], ["O", 0.0201, 0.7884, 0.7273], ["O", 0.499, 0.5934, 0.8845], ["O", 0.8501, 0.7012, 0.9607], ["B", 0.6677, 0.3736, 0.6542], ["O", 0.4336, 0.5283, 0.6784], ["O", 0.7293, 0.2305, 0.7369], ["Al", 0.646, 0.3398, 0.7406], ["Al", 0.836, 0.8157, 0.8942], ["O", 0.14, 0.8106, 0.9612], ["Al", 0.4143, 0.7891, 0.7043], ["O", 0.5983, 0.4593, 0.9707], ["O", 0.1573, 0.3003, 0.9609], ["O", 0.1346, 0.9333, 0.7861], ["O", 0.9246, 0.3429, 0.6859], ["Al", 0.3374, 0.2534, 0.7199], ["Al", 0.7701, 0.3527, 0.8054], ["Al", 0.8816, 0.1871, 0.6676], ["O", 0.3297, 0.7208, 0.9625], ["O", 0.2632, 0.9419, 0.7288], ["O", 0.003, 0.8682, 0.9098], ["O", 0.6609, 0.2675, 0.8331], ["B", 0.5961, 0.3144, 0.8504], ["O", 0.6336, 0.2644, 0.9604], ["O", 0.6964, 0.839, 0.911], ["O", 0.7525, 0.9845, 0.7394], ["Al", 0.0111, 0.8413, 0.946], ["O", 0.7685, 0.5009, 0.722], ["Al", 0.2999, 0.8207, 0.8907], ["O", 0.9468, 0.1801, 0.8455], ["O", 0.7688, 0.783, 0.726], ["O", 0.5718, 0.5579, 0.7605], ["Al", 0.6356, 0.9608, 0.6524], ["O", 0.9954, 0.5236, 0.6346], ["Al", 0.4123, 0.3692, 0.6593], ["O", 0.934, 0.9962, 0.8766], ["O", 0.5858, 0.6518, 0.9456], ["Al", 0.1198, 0.0166, 0.8869], ["Al", 0.8928, 0.4849, 0.6989], ["Al", 0.3334, 0.8111, 0.6496], ["O", 0.3414, 0.6679, 0.6328], ["O", 0.7748, 0.7308, 0.8616], ["O", 0.6789, 0.387, 0.7777], ["O", 0.2722, 0.9618, 0.884], ["O", 0.0277, 0.5176, 0.9618], ["O", 0.4798, 0.2421, 0.73], ["Al", 0.9915, 0.6819, 0.7974], ["Al", 0.2811, 0.8972, 0.795], ["O", 0.6687, 0.4596, 0.859], ["B", 0.8189, 0.9091, 0.7383], ["O", 0.9011, 0.6833, 0.6348], ["O", 0.7909, 0.1148, 0.6347], ["O", 0.3997, 0.7326, 0.8139], ["O", 0.5636, 0.4083, 0.9184], ["Al", 0.0495, 0.843, 0.6467], ["O", 0.172, 0.6957, 0.911], ["O", 0.2915, 0.2327, 0.6326], ["O", 0.2885, 0.5398, 0.7713], ["O", 0.5017, 0.8081, 0.6726], ["O", 0.196, 0.1525, 0.9102], ["O", 0.0451, 0.0033, 0.9617], ["O", 0.0437, 0.9868, 0.6317], ["O", 0.5551, 0.3524, 0.6681], ["O", 0.4262, 0.6572, 0.7209], ["Al", 0.1469, 0.1171, 0.6618], ["O", 0.3505, 0.9695, 0.8265], ["O", 0.3717, 0.757, 0.8643], ["O", 0.87, 0.5269, 0.8172], ["O", 0.0682, 0.1784, 0.7944], ["O", 0.2198, 0.4955, 0.6952], ["O", 0.8815, 0.2975, 0.79], ["O", 0.3407, 0.1943, 0.9618], ["Al", 0.8085, 0.6173, 0.8398], ["B", 0.928, 0.5774, 0.6508], ["Al", 0.8405, 0.6785, 0.7342], ["Al", 0.1564, 0.6648, 0.946], ["Al", 0.6756, 0.0624, 0.7212], ["B", 0.446, 0.7732, 0.8397], ["O", 0.4868, 0.9544, 0.7227], ["O", 0.4933, 0.5166, 0.6318], ["Al", 0.0656, 0.3867, 0.7102], ["B", 0.921, 0.0523, 0.8511], ["O", 0.8799, 0.9534, 0.8269], ["O", 0.0114, 0.2592, 0.7385], ["B", 0.6516, 0.1495, 0.96], ["O", 0.9759, 0.7749, 0.8265], ["O", 0.1617, 0.7091, 0.7923], ["O", 0.29, 0.2343, 0.6841], ["O", 0.0261, 0.1701, 0.6702], ["Al", 0.6907, 0.5749, 0.9408], ["Al", 0.5213, 0.7576, 0.8862], ["O", 0.4886, 0.9645, 0.6349], ["Al", 0.6866, 0.5552, 0.7832], ["O", 0.4061, 0.9695, 0.7684], ["O", 0.4649, 0.2351, 0.8601], ["B", 0.6467, 0.7843, 0.9377]]}, "definitions": "The barrier for holes is the channel's valence edge less the insulator's, and that for electrons is the insulator's conduction edge less the channel's. By our own rule, the glass's valence edge passes over one filled level for every 20 anions, which in oxides usually puts it 0.2 to 0.7 eV under the highest, and with nitrogen can put it further. Its conduction edge passes over up to as many empty levels that are spread over fewer than ten atoms.", "run_times": ["r²SCAN and HSE06 on the channel's crystal (4 atoms): 11 s on 16 vCPUs (Intel Xeon).", "melt, quench and vibrations of the glass with PET-MAD, 6 runs (125 atoms): 2,218 to 2,417 s each on 4 vCPUs (AMD EPYC).", "r²SCAN relaxation of the glass in the DFT code, 6 runs (125 atoms): 104 to 280 s each on 16 vCPUs (AMD EPYC).", "levels of the glass in the DFT code, once with HSE06 and twice with dielectric-dependent PBE0, 6 runs (125 atoms): 142 to 406 s each on 16 vCPUs (AMD EPYC, Intel Xeon).", "melt and quench of the insulator on the channel with PET-MAD, 10 runs (302 atoms): 842 to 2,410 s each on 16 vCPUs (AMD EPYC, Intel Xeon).", "r²SCAN relaxation of the stack in the DFT code, 10 runs (392 atoms): 344 to 1,268 s each on 16 vCPUs (AMD EPYC, Intel Xeon)."]}